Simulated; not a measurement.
{"formula": "BiCu3Ni4O12", "space_group": "Im-3", "property": "plasma frequency and Fermi velocity", "method": {"name": "r²SCAN+U (U = 3 eV on Cu and 2.4 eV on Ni)", "program": "The DFT code and BoltzTraP2 26.3.1", "known_error": "In our tests on 28 metals, its plasma frequencies missed the measured ones by 13% in the median and were mostly too high, most of all in the magnets Fe and FeSn, at 1.7 and 2.6 times the measured."}, "notes": ["BoltzTraP2 interpolated the bands from 159 irreducible k-points. The sums over the Fermi surface are at 300 K, without spin–orbit coupling. The plasma frequency is Drude's, unscreened. All electrons are taken to have one mean free path λ, which isn't calculated. Correlations that make electrons heavier are left out.", "These figures depend on the U, and this method can leave a real Mott insulator metallic.", "These are the figures of the magnetic order that is given, and can change much with that order.", "The remaining notes are on the crystal's structure and ground state.", "r²SCAN+U can choose the wrong magnetic order, or give one to a crystal that really has none."], "caution": "The crystal's structure or ground state is in some doubt; see the notes after the results.", "structure": {"cell": {"a": 7.234}, "sites": [["Bi", "2a", 0, 0, 0], ["Cu", "6b", 0, 0.5, 0.5], ["Ni", "8c", 0.25, 0.25, 0.25], ["O", "24g", 0, 0.1735, 0.3107]], "relaxed_in": "r²SCAN+U (U = 3 eV on Cu and 2.4 eV on Ni)", "starting_structure": "a calculated one from the Alexandria database"}, "values": {"plasma_frequency_eV": 2.42, "rms_fermi_velocity_1e5_m_per_s": 3.43, "resistivity_times_mean_free_path_1e-16_ohm_m2": 32.5, "spin_polarisation_of_current_percent": 100}, "ground_state": {"method": "r²SCAN+U", "program": "dft", "energy_above_hull_meV_per_atom": 56, "magnetic_order": "ferromagnetic"}, "notes_on_the_results": {"notes": ["The mean plasma frequency is 2.42 eV for the majority spin and 0.00 eV for the minority spin, which add in squares. In these sums the two spins have 0.18 and 0.00 states per eV and atom. With one relaxation time, the current's spin polarisation is 100%, in favour of the majority spin.", "The remaining notes are on the crystal's structure and ground state.", "The Ni ions lie on a symmetry axis and, by a rough count from the net moment, may have their d level partly filled, and no run started from a Jahn–Teller distortion that alternates from ion to ion. So r²SCAN+U could have missed a gap that needs such a distortion, or an order of the orbitals or charges.", "The crystal comes out as a metal with its U, which suits insulators: a U favours moments, and an order of charges or orbitals that would open a gap can be missed."]}, "run_times": {"this_property": ["r²SCAN+U single point with band energies, 5 runs (20 atoms, 8×8×8 k-mesh, spin-polarised): from 14 s (bands at 35 k-points) to 54 s (bands at 320 k-points) on 16 vCPUs (AMD EPYC), summing to 3.0 min.", "BoltzTraP2, band interpolation and Boltzmann transport, 3 runs (20 atoms, 13 bands): from 5 s (35 irreducible k-points) to 6 s (159 irreducible k-points) on 4 vCPUs (AMD EPYC), summing to 17 s.", "Together these used 50 vCPU-minutes."]}}